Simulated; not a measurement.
{"formula": "MgIn2Te4", "space_group": "P-42m", "property": "spin–orbit splittings at the band edges", "method": {"name": "r²SCAN with spin–orbit coupling", "program": "dft", "known_error": "In our tests on 11 semiconductors with no atom heavier than tellurium, r²SCAN's split-off energies were typically 5% under the measured ones (in Carrier and Wei, arXiv:cond-mat/0403409), while its gaps are usually too narrow, and its spin splittings have had only one test against measurement (Sakano et al., arXiv:1205.3005)."}, "notes": ["The bands, and so the gap, were made self-consistent with spin–orbit coupling, with no atom moved.", "The remaining notes are on the crystal's structure and ground state.", "The gap in r²SCAN+rVV10 is typically 20 to 30% too narrow, by our tests.", "With spin–orbit coupling a gap in r²SCAN+rVV10 is usually too narrow, so it needn't be nearer the real one than the gap without."], "values": {"r²SCAN_gap_without_the_coupling_eV": 1.29, "r²SCAN_gap_with_the_coupling_eV": 1.05, "valence_top_at": "Γ", "conduction_bottom_at": "Γ", "valence_split_off_energy_eV": 0.74, "valence_spin_splitting_meV": 0, "valence_spin_splitting_coefficient_α_eV_Å": 0.19, "conduction_spin_splitting_meV": 0, "conduction_spin_splitting_coefficient_α_eV_Å": 0.27}, "structure": {"cell": {"a": 6.244, "c": 6.311}, "sites": [["Mg", "1a", 0, 0, 0], ["In", "2f", 0.5, 0, 0.5], ["Te", "4n", 0.2717, 0.2717, 0.2261]], "relaxed_in": "r²SCAN+rVV10", "starting_structure": "a calculated one from the Alexandria database"}, "ground_state": {"method": "r²SCAN+rVV10", "program": "dft", "energy_above_hull_meV_per_atom": 0, "magnetic_order": "none"}, "notes_on_the_results": {"notes": ["Without the coupling, the valence edge at Γ has three levels within 204 meV. With it, the second pair of levels there lies 124 meV lower than the first, and the third 824 meV lower. That fits one threefold level which the crystal field has split, with a split-off energy of 742 meV, though the levels' orbitals weren't examined.", "Without the coupling, the conduction edge isn't a threefold level that lies clear of the other bands, so it gets no split-off energy.", "Spins at the valence edge: the band's two branches lie within 1 meV of each other. Near Γ they part by 2αk, with a linear coefficient α of 0.19 eV Å across [0 0 1] and next to nothing along it. The two branches carry next to no spin.", "Spins at the conduction edge: the band's two branches lie within 1 meV of each other. Near Γ they part by 2αk, with a linear coefficient α of 0.27 eV Å across [0 0 1] and next to nothing along it. The spins turn the opposite way to k as k goes round the point, in Dresselhaus's pattern. Their component along any one axis makes up at most 50% of their squared length, with each direction of k weighted by its splitting squared. Rashba's pattern makes up 0% of the spins' squared length, with the same weights."]}, "run_times": {"this_property": ["r²SCAN single point, 2 runs (7 atoms): 7 s (36 k-points) and 11 s (150 k-points) on 4 vCPUs (AMD EPYC).", "r²SCAN single point with band energies, 2 runs (7 atoms, 36 k-points): 13 s (bands at 46 k-points) and 13 s (bands at 21 k-points) on 4 vCPUs (AMD EPYC).", "r²SCAN+SOC single point with band energies (7 atoms, 36 k-points, with a search for the band edges over many further k-points): 20 s on 16 vCPUs (AMD EPYC).", "Together these used 8.3 vCPU-minutes."]}}